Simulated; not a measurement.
{"material": "Lu3Cu4Si4", "space_group": "Immm (71)", "method": "Plane-wave PAW DFT in our DFT code, on a perfect, fully ordered crystal, which may really be disordered, or stable only at another pressure or temperature. The main method, r²SCAN, relaxed it at 0 K within its space group, and searched its primitive cell for a lower electronic or magnetic state. Its Fermi surface is in r²SCAN, PBEsol, LAK (the meta-GGA of Lebeda, Aschebrock and Kümmel), HSE06 and r²SCAN with spin–orbit coupling, all from that structure and any moments, with no further search. Spin–orbit coupling is left out unless it's named. The interpolated bands were cut into sheets at a row of energies, for a thermal mean at 295 K, and Chambers's formula was summed over the electrons' semiclassical orbits on them, without magnetic breakdown. Except in any section on phonons, the scattering isn't calculated. Every state is assumed to have either the same mean free path λ or the same relaxation time, whose size then cancels from the weak-field Hall coefficient.", "definitions": "The Hall tensor R is that of E = (R B) × J, and is negative for electrons. Its mean is a third of its trace. The Hall density is 1/|eR|, from that mean, and counts the carriers only for a single round pocket. ρλ is the resistivity times an equal path, and its mean is that of the mean conductivity. The Hall mobility is the size of the mean R over the mean resistivity, so in an anisotropic metal it mixes directions. It's left out where the anisotropy is extreme, or puts it above the mobility for every choice of axes. The ballistic conductance is per area of the named plane. x lies along a, y in the plane of a and b, and z at right angles to both.", "tests": "Our tests, as shares of a Hall tensor's largest component (or of 0.5e-10 m³/C, if that is more), for assumed scattering: in the main method, finer meshes and sheets moved about 4,000 metals' tensors at 0 K by a median 0.3%, about one in 100 by over 10%, and the worst by 56%. Our own sum over the triangles stands in for the orbits where the usual sheets failed, where ρλ differs over tenfold between directions, or where the tensors at 0 and 295 K lie very far apart. In PBEsol, VASP with BoltzTraP2 repeated 131 cells of up to 8 atoms within a median 2.5% for equal paths and 5% for equal times, though a tenth were over about 20% off, and the worst 73%. The finer settings moved the mean transverse magnetoresistance at 100 T nm by a median 0.3% of itself and up to 20%, where it's over 0.001%. HSE06's k-mesh is twice as coarse as the others', and neither it nor the phonons' meshes were tested.", "lab_check": "Our Hall coefficients missed their lab check, which was fixed beforehand for equal paths. In 15 nonmagnetic compounds at room temperature, two of them silicides and none an aluminide, the main method's differed from the measured ones by a median 59%, with one sign wrong, and 5 of 14 elements' signs were wrong too. For equal times the compounds' differed by 57%, with no sign wrong. With the phonons' own scattering they differed by 39%, with no sign wrong, in the 14 that gave a value. Most of the measurements are of films or were read off figures, and three doubtful ones were left out. Other studies of three of our worst misses, which we looked for only afterwards, differ from those used by up to tenfold and lie nearer to ours, so these figures may overstate our errors up to twofold.", "series": ["Crystals in Immm with 4 Cu, 2+2 Si and 1+2 X in the primitive cell: Hall coefficients"], "doubts": ["Some of these results are doubtful; see the notes after them."], "with_the_phonons'_scattering": "Its phonons weren't calculated, so its stability is unchecked too.", "Hall_coefficient_at_295_K_for_assumed_scattering_1e-10_m3_C": {"r²SCAN": {"equal_mean_free_paths": {"field along a": 6.36, "field along b": 3.28, "field along c": 11.9, "mean": 7.17}, "equal_relaxation_times": {"field along a": 5.0, "field along b": -1.29, "field along c": 9.8, "mean": 4.5}}, "PBEsol": {"equal_mean_free_paths": {"field along a": 9.1, "field along b": 3.15, "field along c": 12.5, "mean": 8.24}, "equal_relaxation_times": {"field along a": 6.73, "field along b": -1.89, "field along c": 9.68, "mean": 4.84}}, "LAK": {"equal_mean_free_paths": {"field along a": 5.6, "field along b": 3.35, "field along c": 11.7, "mean": 6.87}, "equal_relaxation_times": {"field along a": 5.17, "field along b": -0.798, "field along c": 10.0, "mean": 4.79}}, "HSE06": {"equal_mean_free_paths": {"field along a": 4.29, "field along b": 3.25, "field along c": 10.8, "mean": 6.12}, "equal_relaxation_times": {"field along a": 5.55, "field along b": -0.055, "field along c": 9.38, "mean": 4.96}}, "r²SCAN with spin–orbit coupling": {"equal_mean_free_paths": {"field along a": 6.6, "field along b": 3.35, "field along c": 11.9, "mean": 7.3}, "equal_relaxation_times": {"field along a": 5.32, "field along b": -1.25, "field along c": 9.89, "mean": 4.65}}}, "its_mean_for_equal_paths": {"sign": "All 5 methods with a value have it positive, though they share that assumption.", "range_across_methods_1e-10_m3_C": 2.12, "as_percent_of_their_mean_size": 30.0}, "from_that_mean": {"r²SCAN": {"sign": "as of holes", "Hall_density_1e22_per_cm3": 0.871, "Hall_density_per_atom": 0.138, "Hall_mobility_for_each_nm_of_path_cm2_V_s": 2.57}, "PBEsol": {"sign": "as of holes", "Hall_density_1e22_per_cm3": 0.757, "Hall_density_per_atom": 0.12, "Hall_mobility_for_each_nm_of_path_cm2_V_s": 3.03}, "LAK": {"sign": "as of holes", "Hall_density_1e22_per_cm3": 0.908, "Hall_density_per_atom": 0.144, "Hall_mobility_for_each_nm_of_path_cm2_V_s": 2.44}, "HSE06": {"sign": "as of holes", "Hall_density_1e22_per_cm3": 1.02, "Hall_density_per_atom": 0.161, "Hall_mobility_for_each_nm_of_path_cm2_V_s": 2.14}, "r²SCAN with spin–orbit coupling": {"sign": "as of holes", "Hall_density_1e22_per_cm3": 0.855, "Hall_density_per_atom": 0.135, "Hall_mobility_for_each_nm_of_path_cm2_V_s": 2.6}}, "by_band_in_r²SCAN_for_equal_paths": {"about": "The bands near the Fermi level, upwards in energy, but for those with next to no part. Two that a screw axis sticks together on a face of the zone count as one.", "bands": [{"percent_of_the_conductivity": 0.0, "part_of_the_mean_Hall_coefficient_1e-10_m3_C": 0.03}, {"percent_of_the_conductivity": 44.0, "part_of_the_mean_Hall_coefficient_1e-10_m3_C": 5.5}, {"percent_of_the_conductivity": 56.0, "part_of_the_mean_Hall_coefficient_1e-10_m3_C": 1.64}]}, "magnetoresistance": {"about": "The rise of the resistivity in a field, in % and to no finer than 0.001, for equal paths. It depends only on the field times the path. A mean is over fields and currents along x, y and z. These values have no lab check.", "transverse_mean": {"r²SCAN": {"100 T nm": 1.4, "1000 T nm": 36.0}, "PBEsol": {"100 T nm": 1.3, "1000 T nm": 36.0}, "LAK": {"100 T nm": 1.4, "1000 T nm": 36.0}, "HSE06": {"100 T nm": 1.4, "1000 T nm": 35.0}, "r²SCAN with spin–orbit coupling": {"100 T nm": 1.3, "1000 T nm": 36.0}}, "longitudinal_mean": {"r²SCAN": {"100 T nm": 0.44, "1000 T nm": 6.9}, "PBEsol": {"100 T nm": 0.44, "1000 T nm": 6.7}, "LAK": {"100 T nm": 0.44, "1000 T nm": 6.9}, "HSE06": {"100 T nm": 0.44, "1000 T nm": 7.2}, "r²SCAN with spin–orbit coupling": {"100 T nm": 0.41, "1000 T nm": 6.7}}, "in_r²SCAN_at_100_T_nm": {"field along x": {"current along x": 0.24, "current along y": 1.2, "current along z": 1.7}, "field along y": {"current along x": 1.1, "current along y": 0.38, "current along z": 2.0}, "field along z": {"current along x": 1.2, "current along y": 1.1, "current along z": 0.7}}}, "Fermi_surface": {"r²SCAN": {"rho_lambda_1e-16_ohm_m2": {"along a": 19.8, "along b": 28.5, "along c": 45.9, "mean": 27.9}, "mean_speed_1e5_m_s": 6.32, "ballistic_conductance_1e15_S_m2": {"(001)": 0.194, "(100)": 0.326, "(010)": 0.243, "(110)": 0.323, "(101)": 0.318, "(011)": 0.246, "(111)": 0.316}}, "PBEsol": {"rho_lambda_1e-16_ohm_m2": {"along a": 19.3, "along b": 27.8, "along c": 44.5, "mean": 27.2}, "mean_speed_1e5_m_s": 6.03, "ballistic_conductance_1e15_S_m2": {"(001)": 0.198, "(100)": 0.335, "(010)": 0.248, "(110)": 0.331, "(101)": 0.327, "(011)": 0.251, "(111)": 0.323}}, "LAK": {"rho_lambda_1e-16_ohm_m2": {"along a": 19.9, "along b": 29.0, "along c": 45.8, "mean": 28.1}, "mean_speed_1e5_m_s": 6.37, "ballistic_conductance_1e15_S_m2": {"(001)": 0.194, "(100)": 0.325, "(010)": 0.241, "(110)": 0.321, "(101)": 0.317, "(011)": 0.243, "(111)": 0.313}}, "HSE06": {"rho_lambda_1e-16_ohm_m2": {"along a": 19.9, "along b": 30.3, "along c": 45.7, "mean": 28.5}, "mean_speed_1e5_m_s": 7.54, "ballistic_conductance_1e15_S_m2": {"(001)": 0.194, "(100)": 0.322, "(010)": 0.234, "(110)": 0.316, "(101)": 0.315, "(011)": 0.237, "(111)": 0.309}}, "r²SCAN with spin–orbit coupling": {"rho_lambda_1e-16_ohm_m2": {"along a": 19.9, "along b": 28.5, "along c": 46.2, "mean": 28.0}, "mean_speed_1e5_m_s": 6.3, "ballistic_conductance_1e15_S_m2": {"(001)": 0.193, "(100)": 0.325, "(010)": 0.243, "(110)": 0.323, "(101)": 0.317, "(011)": 0.245, "(111)": 0.315}}}, "at_0_K": {"Hall_coefficient_1e-10_m3_C": {"r²SCAN": {"equal_mean_free_paths": {"field along a": 5.95, "field along b": 4.34, "field along c": 11.4, "mean": 7.23}, "equal_relaxation_times": {"field along a": 4.95, "field along b": -1.14, "field along c": 9.73, "mean": 4.51}}}, "largest_change_of_a_component_with_finer_meshes_and_sheets_in_r²SCAN": {"equal_mean_free_paths": {"1e-10_m3_C": 0.014, "percent_of_the_largest_component": 0.1}, "equal_relaxation_times": {"1e-10_m3_C": 0.02, "percent_of_the_largest_component": 0.2}}}, "copper_calculated_likewise": {"Hall_coefficient_at_295_K_1e-10_m3_C": {"with_the_phonons'_scattering": {"r²SCAN": -0.399, "PBEsol": -0.389, "RPBE": -0.477}, "equal_mean_free_paths": {"r²SCAN": -0.357, "PBEsol": -0.358, "LAK": -0.35, "HSE06": -0.375}, "equal_relaxation_times": {"r²SCAN": -0.452, "PBEsol": -0.453, "LAK": -0.444, "HSE06": -0.472}}, "transverse_magnetoresistance_at_100_T_nm_percent": {"r²SCAN": 0.027, "PBEsol": 0.027, "LAK": 0.027, "HSE06": 0.028}}, "structure_in_r²SCAN": {"conventional_cell": {"lengths_A": [4.0374, 6.4495, 13.3565], "angles_deg": [90.0, 90.0, 90.0]}, "primitive_vectors_A": [[-2.0187, 3.2248, 6.6783], [2.0187, -3.2248, 6.6783], [2.0187, 3.2248, -6.6783]], "fractional_sites": [["Lu", 0.0, 0.0, 0.0], ["Lu", 0.3715, 0.8715, 0.5], ["Lu", 0.6285, 0.1285, 0.5], ["Cu", 0.6379, 0.3297, 0.3082], ["Cu", 0.0215, 0.3297, 0.6918], ["Cu", 0.9785, 0.6703, 0.3082], ["Cu", 0.3621, 0.6703, 0.6918], ["Si", 0.6865, 0.5, 0.1865], ["Si", 0.3135, 0.5, 0.8135], ["Si", 0.2164, 0.2164, 0.0], ["Si", 0.7836, 0.7836, 0.0]]}, "notes_on_the_results": {"doubts": ["For a field along at least one axis, the Hall coefficient's sign depends on the scattering.", "In r²SCAN its ρλ differs 2.3-fold between directions, so a polycrystal's Hall coefficient can lie far from this mean."]}, "run_times": ["relaxation of the crystal in our DFT code, with no result as it ran out of memory: 560 s on 32 vCPUs (AMD EPYC).", "relaxation of the crystal in our DFT code, with no result as it ran out of memory: 1,374 s on 60 vCPUs (Intel Xeon).", "r²SCAN relaxation of the crystal, with a search for lower electronic states, in our DFT code (11 atoms): 166 s on 32 vCPUs (Intel Xeon).", "r²SCAN Fermi sheets at 295 K, with their orbits in a magnetic field, in our DFT code (11 atoms): 306 s on 16 vCPUs (Intel Xeon).", "r²SCAN Fermi sheets at 0 K, with their orbits in a magnetic field, in our DFT code, 2 runs (11 atoms): 53 to 232 s each on 16 vCPUs (AMD EPYC, Intel Xeon).", "PBEsol Fermi sheets at 295 K, with their orbits in a magnetic field, in our DFT code (11 atoms): 154 s on 16 vCPUs (AMD EPYC).", "LAK Fermi sheets at 295 K, with their orbits in a magnetic field, in our DFT code (11 atoms): 202 s on 16 vCPUs (AMD EPYC).", "HSE06 Fermi sheets at 295 K, with their orbits in a magnetic field, in our DFT code (11 atoms): 758 s on 16 vCPUs (AMD EPYC).", "r²SCAN with spin–orbit coupling Fermi sheets at 295 K, with their orbits in a magnetic field, in our DFT code (11 atoms): 1,052 s on 16 vCPUs (Intel Xeon)."]}